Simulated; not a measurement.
{"formula": "Al7BN8", "space_group": "Cm", "property": "a dopant's or impurity's charge states, levels and formation energy", "of": {"defect": "Au on Al's site", "site": ["Al", "4b", 0.3422, 0.2447, 0.1726]}, "series": ["Guests on Al's site in Al7BN8 (Cm)", "Au on Al's site in different crystals"], "results": {"r²SCAN": {"method": {"name": "r²SCAN supercell at one k-point, searched from several starting structures in PBEsol, corrected for its size, and set against HSE06's band edges, with the energies of the states that are stable or nearly so from a larger supercell of 240 atoms", "program": "VASP 6.6.1 for the supercells and the alignment of the band edges, and our DFT code for the host's permittivities, gap in HSE06 and competing phases, with our own scripts for the search, the relaxations and the size correction", "known_error": "As it's run here, against 33 measured levels of 4d and 5d metals on a site (21 in Si or Ge), this method was 0.18 eV off on average, or 14% of the gap (35% at worst), and mostly too high, where guessing mid-gap is 26% off. Any that it didn't find in the gap (5) count as at its edge. That passed our mark. The tests of the method as it's run here weren't blind: the calculation, and our rules for which values count, were refined after results on those cases had been seen, though nothing was fitted to them. Formation energies were checked only for 8 interstitial 3d metals in Si, and were 0.43 eV (16%) from measured ones on average, and mostly too low.", "formation_energies": "They are VASP's, all lowered by 0.04 eV, which is our DFT code's difference from it on single points at a charge of −1, each with its own elements. That is because VASP's PAW files here are lighter."}, "values": {"host_band_gap_in_HSE06_eV": 5.08, "stable_charges": [2, 1, 0, -1, -2], "transition_levels": [{"charges": "+2/+1", "above_valence_band_eV": 0.54, "below_conduction_band_eV": 4.55}, {"charges": "+1/0", "above_valence_band_eV": 1.63, "below_conduction_band_eV": 3.45}, {"charges": "0/-1", "above_valence_band_eV": 2.41, "below_conduction_band_eV": 2.68}, {"charges": "-1/-2", "above_valence_band_eV": 2.57, "below_conduction_band_eV": 2.51}], "formation_energy_with_fermi_level_at_valence_band_top_eV": {"+2": 3.07, "+1": 3.6, "0": 5.24, "-1": 7.64, "-2": 10.21}, "formation_energy_with_fermi_level_in_mid_gap_eV": 5.1, "growth_for_these_energies": {"favours_the_defect": "most", "chemical_potentials_from_elements_at_0_K_eV": {"Au": 0.0, "Al": -2.23}, "in_equilibrium_with": ["the phases into which the crystal would decompose, in its place", "elemental Au", "N₂ gas at 1000 K and 1 bar", "solid AlN from the Materials Project"]}, "unpaired_electrons": {"+2": 0, "+1": 1, "0": 0, "-1": 1, "-2": 0}, "capture_of_a_carrier": {"charge_before": -2, "captures": "hole", "zero_phonon_line_eV": 2.57, "relaxation_energy_eV": 0.61, "mean_phonon_energy_meV": 64, "huang_rhys_factor": 9.5, "classical_barrier_to_nonradiative_capture_eV": 1.59, "emission_peak_if_radiative_eV": 1.96, "emission_width_at_300_K_eV": 0.51}}, "bader_charges": {"method": "Bader's partition of r²SCAN's density in our DFT code, on VASP's structures and spins, in units of e. They are usually much smaller than formal charges.", "by_the_cell's_charge": {"+2": {"guest": 0.88, "atom_that_it_replaces": 2.5, "nearest_neighbours": [{"element": "N", "count": 5, "mean_charge": -1.93, "in_the_perfect_crystal": -2.44}]}, "+1": {"guest": 0.7, "atom_that_it_replaces": 2.5, "nearest_neighbours": [{"element": "N", "count": 5, "mean_charge": -2.0, "in_the_perfect_crystal": -2.44}]}, "0": {"guest": 0.55, "atom_that_it_replaces": 2.5, "nearest_neighbours": [{"element": "N", "count": 5, "mean_charge": -2.11, "in_the_perfect_crystal": -2.44}]}, "−1": {"guest": 0.2, "atom_that_it_replaces": 2.5, "nearest_neighbours": [{"element": "N", "count": 4, "mean_charge": -2.13, "in_the_perfect_crystal": -2.45}]}, "−2": {"guest": -0.13, "atom_that_it_replaces": 2.5, "nearest_neighbours": [{"element": "N", "count": 4, "mean_charge": -2.22, "in_the_perfect_crystal": -2.45}]}}}, "second_code": {"method": "Our DFT code repeated the stable states in r²SCAN as single points on VASP's structures and spins, with its own PAW files and its own energies of the elements. It then searched each for a lower electronic state, with the spin free and the atoms held. The structures, the band edges, any change in a larger supercell and any hydrogen-like estimate are taken from the first calculation, so those aren't checked.", "levels_above_valence_band": {"(+2/+1)": {"VASP_eV": 0.54, "dft_eV": 0.53, "difference_as_percent_of_the_gap": 0.0}, "(+1/0)": {"VASP_eV": 1.63, "dft_eV": 1.62, "difference_as_percent_of_the_gap": -0.3}, "(0/−1)": {"VASP_eV": 2.41, "dft_eV": 2.42, "difference_as_percent_of_the_gap": 0.3}, "(−1/−2)": {"VASP_eV": 2.57, "dft_eV": 2.56, "difference_as_percent_of_the_gap": -0.2}}, "formation_energy_from_the_elements_in_mid_gap": {"VASP_eV": 7.37, "dft_eV": 7.33, "difference_as_percent": -0.6}, "search_by_charge": {"+2": "It found no state more than 0.05 eV lower.", "+1": "It found no state more than 0.05 eV lower.", "0": "It found no state more than 0.05 eV lower.", "−1": "It found no state more than 0.05 eV lower.", "−2": "It found no state more than 0.05 eV lower."}}, "g0w0": {"method": "Our DFT code ran G₀W₀ from r²SCAN, without spin–orbit coupling, on the host's own cell, with a k-mesh of 3×3×3, and on the defect's closed shells, with the supercell's 96 sites and one k-point. A closed shell's quasiparticle gives the level with the atoms held, and our own code corrects that for the cell's size, taking its charge as a point. VASP's energy of the relaxation that follows is added where an electron leaves, and subtracted where one arrives. A level that takes several electrons at once is the mean of its steps. These levels weren't converged in the cell's size or checked against measurements, and a d or f level can depend strongly on the functional from which G₀W₀ starts.", "host's_gap_eV": 5.84, "levels": {"(+2/+1)": {"r²SCAN's_level_as_percent_of_HSE06's_gap": 11, "G₀W₀'s_level_above_its_valence_band_eV": 0.56, "as_percent_of_its_gap": 10, "steps": [{"from_charge": 2, "to_charge": 1, "G₀W₀'s_level_with_the_atoms_held_eV": 1.42, "r²SCAN's_relaxation_energy_eV": 0.83, "change_in_a_larger_supercell_eV": -0.02}]}, "(+1/0)": {"r²SCAN's_level_as_percent_of_HSE06's_gap": 32, "G₀W₀'s_level_above_its_valence_band_eV": 1.79, "as_percent_of_its_gap": 31, "steps": [{"from_charge": 0, "to_charge": 1, "G₀W₀'s_level_with_the_atoms_held_eV": 1.23, "r²SCAN's_relaxation_energy_eV": 0.57, "change_in_a_larger_supercell_eV": -0.01}]}, "(0/−1)": {"r²SCAN's_level_as_percent_of_HSE06's_gap": 47, "G₀W₀'s_level_above_its_valence_band_eV": 2.55, "as_percent_of_its_gap": 44, "steps": [{"from_charge": 0, "to_charge": -1, "G₀W₀'s_level_with_the_atoms_held_eV": 3.96, "r²SCAN's_relaxation_energy_eV": 1.39, "change_in_a_larger_supercell_eV": -0.02}]}, "(−1/−2)": {"r²SCAN's_level_as_percent_of_HSE06's_gap": 51, "G₀W₀'s_level_above_its_valence_band_eV": 2.68, "as_percent_of_its_gap": 46, "steps": [{"from_charge": -2, "to_charge": -1, "G₀W₀'s_level_with_the_atoms_held_eV": 2.11, "r²SCAN's_relaxation_energy_eV": 0.61, "change_in_a_larger_supercell_eV": -0.04}]}}}}, "HSE06": {"method": {"name": "HSE06 supercell at one k-point, with the atoms relaxed from where r²SCAN left them after a search in PBEsol, and corrected for its size, with r²SCAN's changes of energy in a larger supercell of 240 atoms", "program": "Our DFT code, after the semilocal runs in VASP 6.6.1, with our own scripts for the search, the relaxations and the size correction", "known_error": "As it's run here, against 33 measured levels of 4d and 5d metals on a site (21 in Si or Ge), this method was 0.12 eV off on average, or 10% of the gap (32% at worst), and mostly too high, where guessing mid-gap is 26% off. Any that it didn't find in the gap (6) count as at its edge. That passed our mark. The tests of the method as it's run here weren't blind: the calculation, and our rules for which values count, were refined after results on those cases had been seen, though nothing was fitted to them."}, "values": {"host_band_gap_eV": 5.04, "stable_charges": [2, 1, 0, -1, -2], "transition_levels": [{"charges": "+2/+1", "above_valence_band_eV": 0.21, "below_conduction_band_eV": 4.84}, {"charges": "+1/0", "above_valence_band_eV": 1.38, "below_conduction_band_eV": 3.66}, {"charges": "0/-1", "above_valence_band_eV": 2.33, "below_conduction_band_eV": 2.72}, {"charges": "-1/-2", "above_valence_band_eV": 2.37, "below_conduction_band_eV": 2.67}], "capture_of_a_carrier": {"charge_before": -1, "captures": "electron", "zero_phonon_line_eV": 2.67, "relaxation_energy_eV": 0.78, "mean_phonon_energy_meV": 76, "huang_rhys_factor": 10.2, "classical_barrier_to_nonradiative_capture_eV": 1.15, "emission_peak_if_radiative_eV": 1.89, "emission_width_at_300_K_eV": 0.61}}}, "DD-RSH-CAM": {"method": {"name": "DD-RSH-CAM supercell at one k-point, with the atoms relaxed from where r²SCAN left them after a search in PBEsol, and corrected for its size, with r²SCAN's changes of energy in a larger supercell of 240 atoms", "program": "Our DFT code, after the semilocal runs in VASP 6.6.1, with our own scripts for the search, the relaxations and the size correction", "known_error": "As it's run here, against 31 measured levels of 4d and 5d metals on a site (21 in Si or Ge), this method was 0.17 eV off on average, or 13% of the gap (32% at worst), and mostly too high, where guessing mid-gap is 25% off. Any that it didn't find in the gap (6) count as at its edge. That passed our mark. It gave no value for 2 more. The tests of the method as it's run here weren't blind: the calculation, and our rules for which values count, were refined after results on those cases had been seen, though nothing was fitted to them."}, "values": {"host_band_gap_eV": 5.89, "stable_charges": [2, 1, 0, -2], "further_charges_may_be_stable": true, "transition_levels": [{"charges": "+2/+1", "above_valence_band_eV": 0.56, "below_conduction_band_eV": 5.33}, {"charges": "+1/0", "above_valence_band_eV": 1.94, "below_conduction_band_eV": 3.96}, {"charges": "0/-2", "above_valence_band_eV": 2.91, "below_conduction_band_eV": 2.98}]}}}, "agreement": "The functionals r²SCAN, HSE06 and DD-RSH-CAM agree that this defect can turn positive (a donor level) or negative (an acceptor level), but not on its charges: in r²SCAN and HSE06 it is stable at a charge of +2, +1, 0, −1 and −2; in DD-RSH-CAM at +2, +1, 0 and −2. A level counts here however deep it is, and needn't dope the crystal. Further charges may be stable in DD-RSH-CAM. Of the levels that can be compared, (+2/+1) differs most: r²SCAN, HSE06 and DD-RSH-CAM put it 11%, 4% and 10% of the way up their gaps, and differ by 7% of the gap. These results aren't independent: the hybrids start from r²SCAN's structures and spins, or from each other's, and try no other charge, and r²SCAN takes HSE06's band edges.", "formation_energy_from_the_elements_in_mid_gap": {"about": "The guest comes from its element at 0 K, and any atom that it replaces returns to its own, so no compound limits their chemical potentials. The Fermi level is in the middle of HSE06's gap, and each method has its own lowest charge there. The elements have r²SCAN's structures and magnetic orders in each method, but for weak moments and moves worth under 0.05 eV, and any change that r²SCAN found in a larger supercell is added in each. Unless it's noted otherwise, the r²SCAN and rev-vdW-DF2 values are VASP's, shifted by our DFT code's difference from it on single points in r²SCAN. The HSE06 value comes from the same code and supercells as its levels, with no dispersion forces. The rev-vdW-DF2 value comes from single points in VASP on r²SCAN's structures and spins, at each charge within 0.5 eV of the lowest in r²SCAN. HSE06's and rev-vdW-DF2's formation energies haven't been checked against measurements. The charge in mid-gap is −1 in r²SCAN, −2 in HSE06, −2 in rev-vdW-DF2.", "r²SCAN": {"program": "VASP, shifted towards our DFT code", "charge": -1, "energy_eV": 7.33}, "HSE06": {"program": "our DFT code", "charge": -2, "energy_eV": 7.18, "by_charge_with_fermi_level_at_valence_band_top_eV": {"+2": 5.93, "+1": 6.14, "0": 7.52, "−1": 9.85, "−2": 12.22}}, "rev-vdW-DF2": {"program": "VASP, shifted towards our DFT code", "charge": -2, "energy_eV": 6.95}, "agreement": {"on_the_sign": "they agree", "spread_eV": 0.38, "spread_as_percent_of_the_mean_size": 5}}, "explaining_quantities": {"about": "These are for the first supercell, and the charges that came out stable, except those whose energy is only an estimate. Each functional relaxes from the last one's structure, and stops once it's predicted to gain under 8 meV more (16 in r²SCAN, after its first step), so distances may be a few hundredths of an Å off its own minimum, or still the last one's. One k-point can split bonds that should be equal, by as much as 6% for a soft centre in a narrow gap, and so a splitting of that size doesn't show a real distortion. A guest's move off its site may be false too. Orbitals are Kohn–Sham ones at the supercell's one k-point, which misses the band edges, and count from that functional's own valence-band top with no correction for the cell's charge, so they aren't transition levels. The nearest atoms needn't all be bonded.", "host_band_edges_on_r²SCAN's_structure_with_the_mean_potentials_aligned": {"r²SCAN": {"valence_band_top_eV": 0.0, "conduction_band_bottom_eV": 4.35}, "HSE06": {"valence_band_top_eV": -0.65, "conduction_band_bottom_eV": 4.43}}, "host_static_permittivity_in_r²SCAN_principal_values": [8.9, 9.5, 9.6], "r²SCAN": {"moments_and_shares": "within VASP's atomic spheres", "nearest_atoms_of_the_replaced_atom_Å": {"N": [1.85, 1.88, 1.93, 1.93]}, "by_charge": {"+2": {"nearest_atoms_Å": {"N": [2.09, 2.1, 2.12, 2.16, 2.35, 2.58]}, "guest_off_its_site_Å": 0.48, "largest_move_of_a_host_atom_Å": 1.06, "the_cell's_moment_μB": 0, "highest_filled_orbital": {"eV": -0.02, "percent_on_the_guest": 4}, "lowest_empty_orbital": {"eV": 0.8, "percent_on_the_guest": 35}}, "+1": {"nearest_atoms_Å": {"N": [2.08, 2.08, 2.15, 2.32, 2.37]}, "guest_off_its_site_Å": 0.51, "largest_move_of_a_host_atom_Å": 1.02, "the_cell's_moment_μB": 1, "moment_on_the_guest_μB": 0.19, "highest_filled_orbital": {"eV": 0.32, "percent_on_the_guest": 29}, "lowest_empty_orbital": {"eV": 1.32, "percent_on_the_guest": 30}}, "0": {"nearest_atoms_Å": {"N": [2.08, 2.08, 2.19, 2.34, 2.53]}, "guest_off_its_site_Å": 0.57, "largest_move_of_a_host_atom_Å": 0.95, "the_cell's_moment_μB": 0, "highest_filled_orbital": {"eV": 1.06, "percent_on_the_guest": 26}, "lowest_empty_orbital": {"eV": 2.47, "percent_on_the_guest": 44}}, "-1": {"nearest_atoms_Å": {"N": [2.1, 2.1, 2.28, 2.36]}, "guest_off_its_site_Å": 0.44, "largest_move_of_a_host_atom_Å": 0.35, "the_cell's_moment_μB": 1, "moment_on_the_guest_μB": 0.26, "highest_filled_orbital": {"eV": 1.14, "percent_on_the_guest": 28}, "lowest_empty_orbital": {"eV": 1.64, "percent_on_the_guest": 40}}, "-2": {"nearest_atoms_Å": {"N": [2.11, 2.11, 2.4, 2.53], "Al": [2.62]}, "guest_off_its_site_Å": 0.54, "largest_move_of_a_host_atom_Å": 0.41, "the_cell's_moment_μB": 0, "highest_filled_orbital": {"eV": 1.26, "percent_on_the_guest": 32}, "lowest_empty_orbital": {"eV": 4.97, "percent_on_the_guest": 16}}}}, "HSE06": {"moments_and_shares": "Hirshfeld's and Voronoi's, in our DFT code", "nearest_atoms_of_the_replaced_atom_Å": {"N": [1.85, 1.88, 1.93, 1.93]}, "by_charge": {"+2": {"nearest_atoms_Å": {"N": [2.07, 2.07, 2.08, 2.12, 2.3, 2.52]}, "guest_off_its_site_Å": 0.49, "largest_move_of_a_host_atom_Å": 1.12, "the_cell's_moment_μB": 0, "highest_filled_orbital": {"eV": -0.01, "percent_on_the_guest": 1}, "lowest_empty_orbital": {"eV": 1.69, "percent_on_the_guest": 27}}, "+1": {"nearest_atoms_Å": {"N": [2.05, 2.06, 2.11, 2.27, 2.37]}, "guest_off_its_site_Å": 0.52, "largest_move_of_a_host_atom_Å": 1.07, "the_cell's_moment_μB": 1, "moment_on_the_guest_μB": 0.19, "highest_filled_orbital": {"eV": 0.26, "percent_on_the_guest": 19}, "lowest_empty_orbital": {"eV": 2.11, "percent_on_the_guest": 20}}, "0": {"nearest_atoms_Å": {"N": [2.05, 2.05, 2.15, 2.28, 2.53]}, "guest_off_its_site_Å": 0.56, "largest_move_of_a_host_atom_Å": 1.01, "the_cell's_moment_μB": 0, "highest_filled_orbital": {"eV": 1.08, "percent_on_the_guest": 16}, "lowest_empty_orbital": {"eV": 3.56, "percent_on_the_guest": 32}}, "-1": {"nearest_atoms_Å": {"N": [2.09, 2.09, 2.24, 2.33]}, "guest_off_its_site_Å": 0.4, "largest_move_of_a_host_atom_Å": 0.33, "the_cell's_moment_μB": 1, "moment_on_the_guest_μB": 0.32, "highest_filled_orbital": {"eV": 1.21, "percent_on_the_guest": 23}, "lowest_empty_orbital": {"eV": 2.52, "percent_on_the_guest": 31}}, "-2": {"nearest_atoms_Å": {"N": [2.09, 2.1, 2.37, 2.5]}, "guest_off_its_site_Å": 0.5, "largest_move_of_a_host_atom_Å": 0.41, "the_cell's_moment_μB": 0, "highest_filled_orbital": {"eV": 1.4, "percent_on_the_guest": 24}, "lowest_empty_orbital": {"eV": 5.71, "percent_on_the_guest": 4}}}}, "DD-RSH-CAM": {"moments_and_shares": "Hirshfeld's and Voronoi's, in our DFT code", "nearest_atoms_of_the_replaced_atom_Å": {"N": [1.85, 1.88, 1.93, 1.93]}, "by_charge": {"+2": {"nearest_atoms_Å": {"N": [2.07, 2.07, 2.08, 2.13, 2.3, 2.53]}, "guest_off_its_site_Å": 0.49, "largest_move_of_a_host_atom_Å": 1.12, "the_cell's_moment_μB": 0, "highest_filled_orbital": {"eV": 0.05, "percent_on_the_guest": 1}, "lowest_empty_orbital": {"eV": 2.58, "percent_on_the_guest": 26}}, "+1": {"nearest_atoms_Å": {"N": [2.05, 2.06, 2.11, 2.26, 2.46]}, "guest_off_its_site_Å": 0.53, "largest_move_of_a_host_atom_Å": 1.08, "the_cell's_moment_μB": 1, "moment_on_the_guest_μB": 0.13, "highest_filled_orbital": {"eV": 0.07, "percent_on_the_guest": 14}, "lowest_empty_orbital": {"eV": 3.23, "percent_on_the_guest": 15}}, "0": {"nearest_atoms_Å": {"N": [2.07, 2.07, 2.15, 2.28, 2.56]}, "guest_off_its_site_Å": 0.55, "largest_move_of_a_host_atom_Å": 1.03, "the_cell's_moment_μB": 0, "highest_filled_orbital": {"eV": 1.07, "percent_on_the_guest": 14}, "lowest_empty_orbital": {"eV": 4.45, "percent_on_the_guest": 32}}, "-2": {"nearest_atoms_Å": {"N": [2.1, 2.11, 2.38, 2.5]}, "guest_off_its_site_Å": 0.49, "largest_move_of_a_host_atom_Å": 0.42, "the_cell's_moment_μB": 0, "highest_filled_orbital": {"eV": 1.51, "percent_on_the_guest": 24}, "lowest_empty_orbital": {"eV": 6.61, "percent_on_the_guest": 4}}}}}, "structure": {"host": {"relaxed_in": "r²SCAN", "relaxed_by": "our DFT code", "cell": {"a": 9.766, "b": 6.092, "c": 7.183, "beta": 132.7}, "sites": [["Al", "2a", 0, 0, 0], ["Al", "2a", 0.0951, 0, 0.6771], ["Al", "2a", 0.5158, 0, 0.004], ["Al", "4b", 0.2637, 0.2519, 0.5113], ["Al", "4b", 0.3422, 0.2447, 0.1726], ["B", "2a", 0.5887, 0, 0.6741], ["N", "2a", 0.3234, 0, 0.0039], ["N", "2a", 0.4203, 0, 0.671], ["N", "2a", 0.7938, 0, 0.9766], ["N", "2a", 0.9055, 0, 0.6749], ["N", "4b", 0.0727, 0.2707, 0.5221], ["N", "4b", 0.1504, 0.2458, 0.1743]], "starting_structure": "an ordered model of a disordered alloy, made by putting other elements into a structure from the Materials Project or the Crystallography Open Database and relaxing it with the learned potential PET-OMat"}, "defect_in_r²SCAN": {"supercell_vectors_Å": [[9.766, 0.0, 0.005], [4.883, -9.137, 0.003], [-0.018, 0.0, -10.558]], "the_16_nearest_atoms_from_the_guest_by_charge_Å": {"+2": [["N", 0.25, -0.64, 1.98], ["N", 0.2, 1.42, -1.53], ["N", 0.34, -1.8, -1.06], ["N", -2.15, -0.23, -0.12], ["N", 0.4, 2.0, 1.16], ["N", 2.57, -0.2, -0.13], ["Al", 2.1, 1.33, -1.16], ["Al", 2.16, -0.32, 1.72], ["Al", -0.34, 1.07, 2.55], ["Al", -0.35, 2.78, -0.33], ["Al", 2.27, -1.79, -1.07], ["Al", -2.68, 1.29, -1.1], ["Al", -2.73, -0.29, 1.68], ["B", -0.38, 1.27, -2.94], ["B", -0.38, -1.93, 2.56], ["Al", -0.34, -3.28, -0.11]], "+1": [["N", 0.29, -0.7, 1.94], ["N", 0.24, 1.36, -1.56], ["N", 0.33, -1.83, -1.07], ["N", 0.41, 1.97, 1.15], ["N", -2.34, -0.33, -0.18], ["Al", -0.31, 1.0, 2.51], ["Al", 2.14, 1.22, -1.17], ["N", 2.71, -0.29, -0.18], ["Al", -0.32, 2.71, -0.37], ["Al", 2.2, -0.39, 1.64], ["Al", 2.23, -1.83, -1.08], ["Al", -2.67, 1.21, -1.14], ["Al", -2.72, -0.36, 1.63], ["B", -0.34, 1.21, -2.97], ["B", -0.35, -1.99, 2.53], ["Al", -0.34, -3.32, -0.16]], "0": [["N", 0.25, 1.32, -1.59], ["N", 0.29, -0.73, 1.92], ["N", 0.35, -1.86, -1.09], ["N", 0.38, 1.99, 1.17], ["N", -2.49, -0.4, -0.2], ["Al", -0.33, 0.96, 2.49], ["Al", 2.13, 1.15, -1.18], ["Al", -0.34, 2.66, -0.39], ["Al", 2.19, -0.43, 1.58], ["N", 2.79, -0.34, -0.2], ["Al", 2.24, -1.87, -1.1], ["Al", -2.71, 1.14, -1.13], ["Al", -2.75, -0.4, 1.58], ["B", -0.36, 1.17, -2.98], ["B", -0.36, -2.01, 2.5], ["Al", -0.35, -3.34, -0.19]], "-1": [["N", 0.47, -0.58, 1.96], ["N", 0.4, 1.42, -1.5], ["N", -2.25, -0.33, -0.18], ["N", 0.59, -1.97, -1.17], ["Al", -0.12, 1.18, 2.44], ["Al", -0.13, 2.74, -0.22], ["Al", 2.26, 1.19, -1.15], ["Al", 2.35, -0.38, 1.61], ["N", 2.89, -0.31, -0.19], ["Al", -2.51, 1.22, -1.12], ["Al", -2.56, -0.33, 1.62], ["B", -0.15, -1.9, 2.53], ["B", -0.17, 1.26, -2.92], ["Al", 2.4, -1.87, -1.1], ["Al", -0.11, -3.32, -0.21], ["N", 0.42, 2.87, 1.65]], "-2": [["N", 0.37, 1.36, -1.56], ["N", 0.44, -0.66, 1.95], ["N", 0.54, -2.01, -1.19], ["N", -2.48, -0.46, -0.23], ["Al", -0.17, 1.1, 2.38], ["Al", -0.17, 2.63, -0.25], ["Al", 2.21, 1.07, -1.15], ["Al", 2.3, -0.45, 1.53], ["N", 2.95, -0.41, -0.24], ["Al", -2.57, 1.11, -1.14], ["Al", -2.61, -0.41, 1.56], ["B", -0.2, -1.96, 2.49], ["B", -0.22, 1.17, -2.96], ["Al", 2.37, -1.93, -1.13], ["N", 0.36, 2.82, 1.63], ["N", -2.02, 1.11, 2.42]]}}}, "notes": {"on all the methods": ["Charges from +2 to −2 were calculated, in a supercell of 96 atoms whose images lie 9.8 Å apart. There, at one mean-value k-point, away from Γ, VASP relaxed 159 defect structures with PBEsol, and then, with r²SCAN, the best at each charge that the defect held. A relaxation stops, often at its first step in the second functional, once it is predicted to gain under 4 meV more in the first or 8 meV in the second (16 after its first step), and that gain is counted. One that runs out of steps may have up to 50 meV left. The size correction (after Kumagai and Oba) uses a static permittivity of 8.9 to 9.6 by axis. Of the structures in PBEsol, 44 began from random distortions on the reported site, at charges of +2, +1, 0, −1 and −2. Where PBEsol left other forms near the best there, the lowest few were relaxed in r²SCAN too. Last, four in PBEsol began from the best structure of a nearby charge. That stage found no clearly lower state that is counted. Each of three sites of Al had its own search through the charges. The numbers here are for the site Al5, on which the defect costs least in r²SCAN, to within 0.1 eV, in mid-gap. Of the five sites that Al has, only three were calculated.", "The levels on the other sites are only for information, and are from r²SCAN's energies in the first supercell, counted from HSE06's valence-band top. On Al4 it costs 0.50 eV more in mid-gap, and has (+2/+1) at 0.33 eV; (+1/0) at 1.17 eV; (0/−1) at 2.01 eV; (−1/−2) at 2.80 eV. On Al3 it costs 1.22 eV more in mid-gap, and has (+2/+1) unsettled at 0.50 eV; (+1/0) at 1.37 eV; (0/−1) at 2.61 eV; (−1/−2) at 2.83 eV.", "An electron that might trap itself beside it wasn't sought.", "Only the nearest neighbours are listed, so longer bonds may be left out.", "An element's sites are numbered in the order in which the structure lists them.", "Every value leaves out spin–orbit coupling, which in r²SCAN hardly changes the host's gap. It is strong in the 5d shell of Au, so any level or spin that involves that shell is less sure.", "The host was relaxed with its symmetry kept. On a coarser k-mesh that both codes took, VASP's gap with the supercell's PAW files differs from our DFT code's in HSE06 by −0.005 eV (−0.1%), and in DD-RSH-CAM by −0.019 eV (−0.3%).", "DD-RSH-CAM's share of exact exchange comes from the electronic permittivity in r²SCAN, and wasn't made self-consistent. Fitted to the screening in the random-phase approximation on r²SCAN's bands, its inverse range is 1.45 Å⁻¹.", "The search can still miss a lower structure. In 91 settled defects of a random sample, twelve further random starting structures at each charge that they held lowered the least energy at some Fermi level by over 0.1 eV in 11, in r²SCAN's first supercell. The median of those falls was 0.4 eV (17% of the gap), and the largest 1.9 eV. Counting unstable charges too, 27 of 424 states fell by over 0.1 eV. This record's values include no such further random structures.", "To scale any error here, 0.1 eV is 2% of this crystal's gap in HSE06. The tests and other runs of ours that the methods' notes cite mostly used earlier builds of the programs."], "on r²SCAN": ["Aligned by the mean electrostatic potential, HSE06's valence-band top lies 0.65 eV below r²SCAN's, and its conduction-band bottom 0.08 eV above r²SCAN's, whose gap is 4.35 eV with the supercell's settings. Unless it is said below, a deep level stays put while those edges move, so its depth changes by that edge's shift.", "With r²SCAN, VASP also relaxed the states that are stable or nearly so in a larger supercell, of 240 atoms whose images lie 14.4 Å apart, and corrected them likewise. That changed their energies by +0.05 eV at +2, +0.02 eV at +1, +0.07 eV at +1 with the hole trapped, +0.01 eV at 0, −0.01 eV at −1 and −0.05 eV at −2. The results include those changes, while the structures and the relaxation that follows a capture are the first cell's. Any other charge takes the change of the nearest one that was repeated without a trapped carrier. Counting from the valence-band top, the first cell alone gave (+2/+1) unsettled at 0.53 eV; (+1/0) at 1.68 eV; (0/−1) at 2.43 eV; (−1/−2) at 2.61 eV.", "At a charge of 0, it has 5 N at 2.08 to 2.53 Å, where Al had 4 N at 1.85 to 1.93 Å, and lies 0.6 Å off the site, and one N atom has moved 0.9 Å towards the defect's site. At a charge of −1, with one unpaired electron and 63% of the atoms' spin on one Au and one N, it has 4 N at 2.10 to 2.36 Å, where Al had 4 N at 1.85 to 1.93 Å, and lies 0.4 Å off the site. At a charge of +1, with one unpaired electron and 63% of the atoms' spin on one N and one Au, it has 5 N at 2.08 to 2.37 Å, where Al had 4 N at 1.85 to 1.93 Å, and lies 0.5 Å off the site, and one N atom has moved 1.0 Å towards the defect's site. At a charge of +2, it has 5 N at 2.09 to 2.35 Å, where Al had 4 N at 1.85 to 1.93 Å, and lies 0.5 Å off the site, and one N atom has moved 1.1 Å towards the defect's site. At a charge of −2, it has 4 N at 2.11 to 2.53 Å, where Al had 4 N at 1.85 to 1.93 Å, and lies 0.5 Å off the site.", "These energies put the crystal 135 meV per atom above its competing phases of other formulas, so it is taken as level with them, which narrows the chemical potentials' range or fixes them.", "At a charge of −2 the defect can capture a hole from the valence-band top, which frees 2.57 eV. The atoms then move, by 1.9 amu^½ Å in mass-weighted distance, and give 0.61 eV to phonons, so the emission peaks at 1.96 eV. Of that relaxation, 0.23 eV is the correction for the cell's size, mostly for the ions' polarisation beyond it. The motion and its forces are only those within the cell. By the forces that set off that motion, the phonons' mean energy is 64 meV, and so the Huang–Rhys factor is 9.5. That makes the band 0.47 eV wide at half its height in the cold, and 0.51 eV at 300 K. The two states' parabolas cross 1.6 eV up, which is the classical barrier to capture without light. Any error in HSE06's gap passes into these energies. Stiff modes rule the phonons' mean energy, so the Huang–Rhys factor is a lower bound. This isn't the light of a transition within Au's own d or f shells, which wasn't calculated. In our tests of an earlier version of this method in GaN, emission peaks were 0.15 to 0.9 eV too low, or 4 to 26% of its gap.", "Where Au has a partly filled d or f shell, its levels are less sure, since r²SCAN misplaces such a shell.", "N₂ is taken as no richer than at 1000 K and 1 bar, and all else is at 0 K. No growth is in equilibrium with so unstable a crystal. ", "The supercell's shape and volume were held, and the strain around this Au reaches its images, so the formation energies may be too high or too low.", "The level (+2/+1) lies inside r²SCAN's own valence band, and would leave the gap if it moved with that edge to HSE06's. The charge −1 is stable by only 0.08 eV, which is within this method's error, so it may not be stable at all. HSE06 often makes so wide a gap too narrow, by a few tenths of an eV or, in the widest, by over 2 eV, so levels may lie further from one edge or both than is given, and one just inside the true gap may be missed. The edges' error also passes into the formation energies of charged states, and of those with a shallow or localised carrier.", "The chemical potentials rest on energies at 0 K in r²SCAN, by our DFT code, of the elements, the host and any competing phases, each relaxed within its symmetry and searched for lower magnetic states in small cells. Those phases were picked from lists of known and predicted crystals by earlier calculations and learned potentials' estimates, so one may have been missed. Unmeasured cells that seem to be only the host with a little of the guest weren't counted."], "on HSE06": ["Our DFT code then relaxed the perfect cell and seven of the defect's structures in HSE06, on the same lattice. The perfect cell's atoms moved by up to 0.01 Å, which gained 0.01 eV, and the defect's structures were given the same moves beforehand. The valence-band top and the gap of 5.04 eV are HSE06's by our DFT code for the crystal's own cell, whose atoms were relaxed likewise, but on a k-mesh and with its symmetry kept. That narrowed the gap by 0.04 eV.", "At each structure's end our DFT code searched for a lower electronic state, with the net spin free. The atoms were held in that search, so it can miss a state that is lower only once they have moved. For the states that count it found none more than 0.03 eV lower.", "With r²SCAN, VASP also relaxed the states that are stable or nearly so in a larger supercell, of 240 atoms whose images lie 14.4 Å apart, and corrected them likewise. That changed their energies by +0.05 eV at +2, +0.02 eV at +1, +0.01 eV at 0, −0.01 eV at −1 and −0.05 eV at −2. HSE06 wasn't run in that cell, and its energies at those charges are given the same changes. Any other charge takes the change of the nearest one that was repeated without a trapped carrier. Where its own hole is spread and not trapped, that state takes the change of the one without it.", "As the Fermi level rises through the gap, the defect's charge goes from +2 to +1, then 0, then −1, then −2. (+2/+1) lies 0.21 eV above the valence-band top and 4.84 eV below the conduction-band bottom. (+1/0) lies 1.38 eV above the valence-band top and 3.66 eV below the conduction-band bottom. (0/−1) lies 2.33 eV above the valence-band top and 2.72 eV below the conduction-band bottom. (−1/−2) lies 2.37 eV above the valence-band top and 2.67 eV below the conduction-band bottom.", "Counting from the valence-band top, the study from r²SCAN's energies, in HSE06's gap of 5.08 eV on r²SCAN's structure, has (+2/+1) at 0.54 eV; (+1/0) at 1.63 eV; (0/−1) at 2.41 eV; (−1/−2) at 2.57 eV.", "At a charge of 0, it has 4 N at 2.05 to 2.28 Å, where Al had 4 N at 1.85 to 1.93 Å (of which 1 N is now 2.53 Å away), and lies 0.6 Å off the site, and one N atom has moved 1.0 Å towards the defect's site. At a charge of +1, with one unpaired electron and 61% of the atoms' spin on one N and one Au, it has 5 N at 2.05 to 2.37 Å, where Al had 4 N at 1.85 to 1.93 Å, and lies 0.5 Å off the site, and one N atom has moved 1.1 Å towards the defect's site. At a charge of −1, with one unpaired electron and 57% of the atoms' spin on one Au and one N, it has 4 N at 2.09 to 2.33 Å, where Al had 4 N at 1.85 to 1.93 Å, and lies 0.4 Å off the site. At a charge of +2, it has 6 N at 2.07 to 2.52 Å, where Al had 4 N at 1.85 to 1.93 Å, and lies 0.5 Å off the site, and one N atom has moved 1.1 Å towards the defect's site. At a charge of −2, it has 4 N at 2.09 to 2.50 Å, where Al had 4 N at 1.85 to 1.93 Å, and lies 0.5 Å off the site.", "The defect's own relaxation in HSE06 gained 0.06 eV at +2, 0.04 eV at +1, 0.05 eV at 0, 0.03 eV at −1 and 0.03 eV at −2.", "At a charge of −1 the defect can capture an electron from the conduction-band bottom, which frees 2.67 eV. The atoms then move, by 1.9 amu^½ Å in mass-weighted distance, and give 0.78 eV to phonons, so the emission peaks at 1.89 eV. Of that relaxation, 0.25 eV is the correction for the cell's size, mostly for the ions' polarisation beyond it. The motion and its forces are only those within the cell. By the forces that set off that motion, the phonons' mean energy is 76 meV, and so the Huang–Rhys factor is 10. That makes the band 0.57 eV wide at half its height in the cold, and 0.61 eV at 300 K. The two states' parabolas cross 1.1 eV up, which is the classical barrier to capture without light. Any error in HSE06's gap passes into these energies. Stiff modes rule the phonons' mean energy, so the Huang–Rhys factor is a lower bound. This isn't the light of a transition within Au's own d or f shells, which wasn't calculated. This hybrid's light, as it's calculated here, wasn't checked against measurement.", "Where Au has a partly filled d or f shell, its levels are less sure, since its starting structures and spins come from semilocal functionals, and a hybrid too can misplace such a shell. That near the valence-band top, and at so high a charge, (+2/+1) may not lie in the gap at all, given the error of the correction for the cell's size.", "The charge −1 is stable by only 0.02 eV, which is within this method's error, so it may not be stable at all. HSE06 often makes so wide a gap too narrow, by a few tenths of an eV or, in the widest, by over 2 eV, so levels may lie further from one edge or both than is given, and one just inside the true gap may be missed.", "The search can miss holes that are trapped on separate anions, and the hybrid was given a further start for them only where its notes say so, on one choice of atoms. So a state with several holes may lie lower than any here, by some tenths of an eV or more, which would move or add levels on the valence band's side."], "on DD-RSH-CAM": ["Our DFT code then relaxed the perfect cell and seven of the defect's structures in DD-RSH-CAM, on the same lattice. The perfect cell's atoms hardly moved. The valence-band top and the gap of 5.89 eV are DD-RSH-CAM's by our DFT code for the crystal's own cell, whose atoms were relaxed likewise, but on a k-mesh and with its symmetry kept. That hardly changed the gap. DD-RSH-CAM's share of exact exchange falls from 100% at short range to 23% at long range, which is the inverse of the crystal's electronic permittivity, and is half way between at 0.3 Å.", "At each structure's end our DFT code searched for a lower electronic state, with the net spin free. The atoms were held in that search, so it can miss a state that is lower only once they have moved. For the states that count it found none more than 0.03 eV lower.", "With r²SCAN, VASP also relaxed the states that are stable or nearly so in a larger supercell, of 240 atoms whose images lie 14.4 Å apart, and corrected them likewise. That changed their energies by +0.05 eV at +2, +0.02 eV at +1, +0.01 eV at 0, −0.01 eV at −1 and −0.05 eV at −2. DD-RSH-CAM wasn't run in that cell, and its energies at those charges are given the same changes. Any other charge takes the change of the nearest one that was repeated without a trapped carrier. Where its own hole is spread and not trapped, that state takes the change of the one without it.", "As the Fermi level rises through the gap, the defect's charge goes from +2 to +1, then 0, then −2. (+2/+1) lies 0.56 eV above the valence-band top and 5.33 eV below the conduction-band bottom. (+1/0) lies 1.94 eV above the valence-band top and 3.96 eV below the conduction-band bottom. (0/−2) lies 2.91 eV above the valence-band top and 2.98 eV below the conduction-band bottom. It takes more than one electron at once, but there the charge −1 lies 0.01 eV higher, so near that a negative U isn't shown.", "Counting from the valence-band top, the study from r²SCAN's energies, in HSE06's gap of 5.1 eV, has (+2/+1) at 0.54 eV; (+1/0) at 1.63 eV; (0/−1) at 2.41 eV; (−1/−2) at 2.57 eV. That puts (+2/+1) 4.55 eV, (+1/0) 3.45 eV, (0/−1) 2.68 eV and (−1/−2) 2.51 eV below HSE06's conduction-band bottom.", "At a charge of 0, it has 4 N at 2.07 to 2.28 Å, where Al had 4 N at 1.85 to 1.93 Å (of which 1 N is now 2.56 Å away), and lies 0.6 Å off the site, and one N atom has moved 1.0 Å towards the defect's site. At a charge of +1, with one unpaired electron and 52% of the atoms' spin on one N, it has 5 N at 2.05 to 2.46 Å, where Al had 4 N at 1.85 to 1.93 Å, and lies 0.5 Å off the site, and one N atom has moved 1.1 Å towards the defect's site. At a charge of +2, it has 5 N at 2.07 to 2.30 Å, where Al had 4 N at 1.85 to 1.93 Å, and lies 0.5 Å off the site, and one N atom has moved 1.1 Å towards the defect's site. At a charge of −2, it has 4 N at 2.10 to 2.50 Å, where Al had 4 N at 1.85 to 1.93 Å, and lies 0.5 Å off the site.", "The defect's own relaxation in DD-RSH-CAM gained 0.05 eV at +2, 0.06 eV at +1, 0.05 eV at 0, 0.03 eV at −1 and 0.04 eV at −2.", "The following capture's numbers are only for information, and aren't settled, since one of its two states isn't counted as stable. At a charge of 0 the defect can capture an electron from the conduction-band bottom, which frees 2.97 eV. The atoms then move, by 6.0 amu^½ Å in mass-weighted distance, and give 1.31 eV to phonons, so the emission peaks at 1.66 eV. Of that relaxation, 0.32 eV is the correction for the cell's size, mostly for the ions' polarisation beyond it. The motion and its forces are only those within the cell. By the forces that set off that motion, the phonons' mean energy is 63 meV, and so the Huang–Rhys factor is 21. That makes the band 0.67 eV wide at half its height in the cold, and 0.74 eV at 300 K. The two states' parabolas cross 0.53 eV up, which is the classical barrier to capture without light. Any error in DD-RSH-CAM's gap passes into these energies. This capture is at the level (0/−1), 2.92 eV above the valence-band top and 2.97 eV below the conduction-band bottom. That isn't among the levels above, since the state at a charge of −1 misses being stable by 0.01 eV where it comes nearest. In that state, with one unpaired electron and 61% of the atoms' spin on one Au and one N, it has 4 N at 2.09 to 2.34 Å, where Al had 4 N at 1.85 to 1.93 Å, and lies 0.4 Å off the site.", "Where Au has a partly filled d or f shell, its levels are less sure, since its starting structures and spins come from semilocal functionals, and a hybrid too can misplace such a shell.", "The search can miss holes that are trapped on separate anions, and the hybrid was given a further start for them only where its notes say so, on one choice of atoms. So a state with several holes may lie lower than any here, by some tenths of an eV or more, which would move or add levels on the valence band's side."]}, "run_times": ["HSE06 single point, with a search for lower states, in our DFT code, 2 runs (96 atoms): 156 to 172 s each on 8 vCPUs (AMD EPYC, Intel Xeon).", "HSE06 relaxation, with a search for lower states, in our DFT code, 8 runs (96 atoms): 151 to 1,789 s each on 8 vCPUs (AMD EPYC, Intel Xeon).", "HSE06 band edges of the host in our DFT code (16 atoms): 18 s on 16 vCPUs (AMD EPYC).", "HSE06 relaxation of the host's own cell in our DFT code (16 atoms): 50 s on 8 vCPUs (AMD EPYC).", "HSE06 band edges of the host in our DFT code (16 atoms): 128 s on 8 vCPUs (Intel Xeon).", "DD-RSH-CAM single point, with a search for lower states, in our DFT code, 2 runs (96 atoms): 243 to 925 s each on 8 vCPUs (AMD EPYC, Intel Xeon).", "DD-RSH-CAM relaxation, with a search for lower states, in our DFT code, 8 runs (96 atoms): 151 to 3,321 s each on 8 vCPUs (AMD EPYC, Intel Xeon).", "DD-RSH-CAM band edges of the host in our DFT code (16 atoms): 27 s on 16 vCPUs (AMD EPYC).", "DD-RSH-CAM relaxation of the host's own cell in our DFT code (16 atoms): 93 s on 8 vCPUs (AMD EPYC).", "DD-RSH-CAM band edges of the host in our DFT code (16 atoms): 83 s on 8 vCPUs (AMD EPYC).", "HSE06 single point of a reference in our DFT code, 2 runs (1 atoms): 12 to 36 s each on 8 vCPUs (AMD EPYC).", "r²SCAN single point, with a search for lower states, in our DFT code, 6 runs (96 atoms): 30 to 124 s each on 8 vCPUs (AMD EPYC, Intel Xeon).", "r²SCAN single point of a reference in our DFT code, 2 runs (1 atoms): 3 to 6 s each on 8 vCPUs (AMD EPYC, Intel Xeon).", "G₀W₀ of the host in our DFT code (16 atoms): 20 s on 16 vCPUs (AMD EPYC).", "G₀W₀ of a doped supercell in our DFT code, 3 runs (96 atoms): 66 to 95 s each on 16 vCPUs (AMD EPYC, Intel Xeon)."]}